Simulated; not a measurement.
{"formula": "InSb", "space_group": "F-43m", "property": "orbital make-up of the electronic states", "method": {"name": "r²SCAN+rVV10, with Löwdin's projections of the states", "program": "our DFT code", "known_error": "In our tests on 61 crystals, our DFT code and VASP agreed within 0.05 eV on a centre and 1 point on a share nine times in ten, but another choice of orbitals often changes a share by 10 to 60% of itself, and typically moves a centre by 0.1 eV, or by 0.3 for an early metal's d and 0.7 for a metal's p."}, "notes": ["Our DFT code projects the states on free atoms' orbitals, made orthogonal by Löwdin's method, and our own script averages over energy, so counts and shares are approximate.", "A shell's centre is the mean energy of the middle 80% of its filled states, over all its element's atoms, and its marks are the means around their 10% and 90% points. Its count includes its share of the bonds, so a formally empty shell has one too.", "Energies are from the valence-band top, and states are counted down to −17 eV. A shell may have gaps between its marks, so its centre is a mean and needn't be a level. Weight in a distant band can pull a mark far out, and the centre too.", "The shares of the highest filled and the lowest empty state are means over any states that are degenerate with them. Those within 0.3 eV can differ, since a flatter band nearby can outweigh that state.", "The rest of the states lies in shells that aren't named, such as most elements' outer s, or in no orbital, as between the atoms.", "These states are calculated without spin–orbit coupling, which would split In 5p and Sb 5p, and could mix or swap the make-up of the band edges.", "The remaining notes are on the crystal's structure and ground state.", "With spin–orbit coupling a gap in r²SCAN+rVV10 is usually too narrow, so it needn't be nearer the real one than the gap without."], "caution": "Some of these results are doubtful; see the notes after them.", "structure": {"cell": {"a": 6.522}, "sites": [["In", "4a", 0, 0, 0], ["Sb", "4c", 0.25, 0.25, 0.25]], "relaxed_in": "r²SCAN+rVV10", "starting_structure": "a measured one from the Crystallography Open Database"}, "values": {"filled_shells": {"In 5s": {"electrons_per_atom": 1.1, "centre_eV": -5.95, "lower_mark_eV": -10.0, "upper_mark_eV": -3.3}, "In 5p": {"electrons_per_atom": 1.9, "centre_eV": null, "lower_mark_eV": null, "upper_mark_eV": -1.1}, "Sb 5s": {"electrons_per_atom": 1.5, "centre_eV": -9.35, "lower_mark_eV": -10.4, "upper_mark_eV": -6.0}, "Sb 5p": {"electrons_per_atom": 3.5, "centre_eV": -2.54, "lower_mark_eV": -5.6, "upper_mark_eV": -0.9}}, "shares_within_0.3_eV_of_the_valence_band_top_percent": {"Sb 5p": 81, "In 5p": 16, "the rest": 2}, "shares_within_0.3_eV_of_the_conduction_band_bottom_percent": {"In 5s": 54, "Sb 5s": 32, "Sb 5p": 11, "In 5p": 2, "the rest": 1}, "shares_of_the_highest_filled_state_percent": {"Sb 5p": 86, "In 5p": 12, "the rest": 2}, "shares_of_the_lowest_empty_state_percent": {"In 5s": 62, "Sb 5s": 37, "the rest": 1}}, "ground_state": {"method": "r²SCAN+rVV10", "program": "our DFT code", "energy_above_hull_meV_per_atom": 0, "magnetic_order": "none"}, "notes_on_the_results": {"notes": ["Part of In 5p lies far down, among the s bands, which pull its lower mark down to −9.5 eV, and can pull its centre too, which comes out at −3.53 eV, so neither is given as a value.", "At the conduction-band bottom the band is so light that few k-points lie near it, so the shares within 0.3 eV of it may be off by 10 points.", "The remaining notes are on the crystal's structure and ground state.", "In r²SCAN+rVV10, a gap as narrow as this crystal's is often half the real one, or less."]}, "run_times": {"this_property": ["Our DFT code, r²SCAN+rVV10 single point with density of states (2 atoms, 8×8×8 k-mesh, 15×15×15 k-mesh for the density of states): 9 s on 4 vCPUs (AMD EPYC)."]}}